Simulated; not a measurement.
{"formula": "Fe3O4", "space_group": "Imma", "property": "shifts of the vibrations at Γ with pressure", "method": {"name": "harmonic modes at Γ, from force constants by displacements in r²SCAN+U, in cells with 2% less and more volume, with the shape and atoms relaxed, in the same magnetic order", "program": "The DFT code, with our own scripts for the modes and their slopes", "known_error": "We haven't tested a magnet's slopes against measurement, but in 14 insulators without moments, half of 62 measured slopes, all under 10 cm⁻¹ per GPa, were met within 0.4."}, "notes": ["A Grüneisen parameter is −d ln ν/d ln V, and a slope is that times the frequency over the bulk modulus, both at zero pressure and 0 K.", "A line whose frequency is imaginary or zero is given no shift.", "In our tests, two codes' Grüneisen parameters differed by up to 0.15 for lines above 170 cm⁻¹, and mostly by up to 0.4 for those from 90 to 150, and none under 90 was compared. For a line near 90 cm⁻¹ that pressure softens fast, they were −5.9 and −4.4.", "Polar modes are taken at their transverse frequencies.", "A negative frequency is an imaginary one.", "Wavevectors q are in the reciprocal axes of the conventional cell.", "The remaining notes are on the crystal's structure and ground state.", "In our tests on oxides, the gap in r²SCAN with a U missed measured ones by 0.5 eV on average, and was about as often too wide as too narrow.", "r²SCAN+U can choose the wrong magnetic order, or give one to a crystal that really has none.", "With a U, an order of the d orbitals can distort a crystal far more than it really does."], "structure": {"cell": {"a": 5.914, "b": 5.979, "c": 8.506}, "sites": [["Fe", "4a", 0, 0, 0], ["Fe", "4c", 0.25, 0.25, 0.25], ["Fe", "4e", 0, 0.25, 0.6309], ["O", "8h", 0, 0.0041, 0.2382], ["O", "8i", 0.2358, 0.25, 0.9982]], "relaxed_in": "r²SCAN+U (U = 2.5 eV on Fe)", "starting_structure": "a measured one from the Crystallography Open Database"}, "values": {"highest_mode_slope_cm-1_per_GPa": null, "highest_mode_gruneisen_parameter": null, "least_gruneisen_parameter_of_modes_from_50_cm-1": null, "modes": [{"frequency_cm-1": -288, "symmetry": "B1g", "allowed_in": "Raman", "gruneisen_parameter": null, "slope_cm-1_per_GPa": null, "kinetic_energy_and_motion": "O 100%"}, {"frequency_cm-1": -211, "symmetry": "B3g", "allowed_in": "Raman", "gruneisen_parameter": null, "slope_cm-1_per_GPa": null, "kinetic_energy_and_motion": "O 100%; stretches Fe–O"}, {"frequency_cm-1": 140, "symmetry": "B2u", "allowed_in": "infrared", "gruneisen_parameter": null, "slope_cm-1_per_GPa": null, "kinetic_energy_and_motion": "Fe 92%"}, {"frequency_cm-1": 141, "symmetry": "Au", "allowed_in": "neither Raman nor infrared", "gruneisen_parameter": null, "slope_cm-1_per_GPa": null, "kinetic_energy_and_motion": "Fe 92%"}, {"frequency_cm-1": 144, "symmetry": "B3u", "allowed_in": "infrared", "gruneisen_parameter": null, "slope_cm-1_per_GPa": null, "kinetic_energy_and_motion": "Fe 91%"}, {"frequency_cm-1": 159, "symmetry": "B2u", "allowed_in": "infrared", "gruneisen_parameter": null, "slope_cm-1_per_GPa": null, "kinetic_energy_and_motion": "Fe 91%"}, {"frequency_cm-1": 170, "symmetry": "B3u", "allowed_in": "infrared", "gruneisen_parameter": null, "slope_cm-1_per_GPa": null, "kinetic_energy_and_motion": "Fe 85%"}, {"frequency_cm-1": 194, "symmetry": "B1u", "allowed_in": "infrared", "gruneisen_parameter": null, "slope_cm-1_per_GPa": null, "kinetic_energy_and_motion": "Fe 88%"}, {"frequency_cm-1": 211, "symmetry": "B2g", "allowed_in": "Raman", "gruneisen_parameter": null, "slope_cm-1_per_GPa": null, "kinetic_energy_and_motion": "Fe 78%, O 22%"}, {"frequency_cm-1": 212, "symmetry": "Au", "allowed_in": "neither Raman nor infrared", "gruneisen_parameter": null, "slope_cm-1_per_GPa": null, "kinetic_energy_and_motion": "Fe 97%"}, {"frequency_cm-1": 213, "symmetry": "Ag", "allowed_in": "Raman", "gruneisen_parameter": null, "slope_cm-1_per_GPa": null, "kinetic_energy_and_motion": "Fe 77%, O 23%"}, {"frequency_cm-1": 217, "symmetry": "B3g", "allowed_in": "Raman", "gruneisen_parameter": null, "slope_cm-1_per_GPa": null, "kinetic_energy_and_motion": "Fe 81%, O 19%"}, {"frequency_cm-1": 217, "symmetry": "B1u", "allowed_in": "infrared", "gruneisen_parameter": null, "slope_cm-1_per_GPa": null, "kinetic_energy_and_motion": "Fe 99%"}, {"frequency_cm-1": 297, "symmetry": "B2g", "allowed_in": "Raman", "gruneisen_parameter": null, "slope_cm-1_per_GPa": null, "kinetic_energy_and_motion": "O 100%"}, {"frequency_cm-1": 306, "symmetry": "B2u", "allowed_in": "infrared", "gruneisen_parameter": null, "slope_cm-1_per_GPa": null, "kinetic_energy_and_motion": "O 75%, Fe 25%; stretches Fe–O"}, {"frequency_cm-1": 313, "symmetry": "B1g", "allowed_in": "Raman", "gruneisen_parameter": null, "slope_cm-1_per_GPa": null, "kinetic_energy_and_motion": "O 100%"}, {"frequency_cm-1": 323, "symmetry": "B3u", "allowed_in": "infrared", "gruneisen_parameter": null, "slope_cm-1_per_GPa": null, "kinetic_energy_and_motion": "O 61%, Fe 39%; stretches Fe–O"}, {"frequency_cm-1": 326, "symmetry": "Ag", "allowed_in": "Raman", "gruneisen_parameter": null, "slope_cm-1_per_GPa": null, "kinetic_energy_and_motion": "O 99%"}, {"frequency_cm-1": 337, "symmetry": "B1u", "allowed_in": "infrared", "gruneisen_parameter": null, "slope_cm-1_per_GPa": null, "kinetic_energy_and_motion": "Fe 87%"}, {"frequency_cm-1": 345, "symmetry": "B1u", "allowed_in": "infrared", "gruneisen_parameter": null, "slope_cm-1_per_GPa": null, "kinetic_energy_and_motion": "Fe 63%, O 37%"}, {"frequency_cm-1": 346, "symmetry": "B3u", "allowed_in": "infrared", "gruneisen_parameter": null, "slope_cm-1_per_GPa": null, "kinetic_energy_and_motion": "Fe 67%, O 33%"}, {"frequency_cm-1": 351, "symmetry": "B2u", "allowed_in": "infrared", "gruneisen_parameter": null, "slope_cm-1_per_GPa": null, "kinetic_energy_and_motion": "Fe 91%"}, {"frequency_cm-1": 359, "symmetry": "Au", "allowed_in": "neither Raman nor infrared", "gruneisen_parameter": null, "slope_cm-1_per_GPa": null, "kinetic_energy_and_motion": "O 90%; stretches Fe–O"}, {"frequency_cm-1": 368, "symmetry": "B1u", "allowed_in": "infrared", "gruneisen_parameter": null, "slope_cm-1_per_GPa": null, "kinetic_energy_and_motion": "Fe 74%, O 26%"}, {"frequency_cm-1": 370, "symmetry": "B3u", "allowed_in": "infrared", "gruneisen_parameter": null, "slope_cm-1_per_GPa": null, "kinetic_energy_and_motion": "O 70%, Fe 30%"}, {"frequency_cm-1": 385, "symmetry": "B2u", "allowed_in": "infrared", "gruneisen_parameter": null, "slope_cm-1_per_GPa": null, "kinetic_energy_and_motion": "O 86%; stretches Fe–O"}, {"frequency_cm-1": 420, "symmetry": "B3g", "allowed_in": "Raman", "gruneisen_parameter": null, "slope_cm-1_per_GPa": null, "kinetic_energy_and_motion": "O 82%, Fe 18%; stretches Fe–O"}, {"frequency_cm-1": 452, "symmetry": "B2g", "allowed_in": "Raman", "gruneisen_parameter": null, "slope_cm-1_per_GPa": null, "kinetic_energy_and_motion": "O 88%"}, {"frequency_cm-1": 455, "symmetry": "Ag", "allowed_in": "Raman", "gruneisen_parameter": null, "slope_cm-1_per_GPa": null, "kinetic_energy_and_motion": "O 89%"}, {"frequency_cm-1": 463, "symmetry": "B1u", "allowed_in": "infrared", "gruneisen_parameter": null, "slope_cm-1_per_GPa": null, "kinetic_energy_and_motion": "O 99%"}, {"frequency_cm-1": 463, "symmetry": "Au", "allowed_in": "neither Raman nor infrared", "gruneisen_parameter": null, "slope_cm-1_per_GPa": null, "kinetic_energy_and_motion": "O 98%"}, {"frequency_cm-1": 524, "symmetry": "B3u", "allowed_in": "infrared", "gruneisen_parameter": null, "slope_cm-1_per_GPa": null, "kinetic_energy_and_motion": "O 84%, Fe 16%; stretches Fe–O"}, {"frequency_cm-1": 524, "symmetry": "B3g", "allowed_in": "Raman", "gruneisen_parameter": null, "slope_cm-1_per_GPa": null, "kinetic_energy_and_motion": "O 100%"}, {"frequency_cm-1": 544, "symmetry": "B2g", "allowed_in": "Raman", "gruneisen_parameter": null, "slope_cm-1_per_GPa": null, "kinetic_energy_and_motion": "O 90%; stretches Fe–O"}, {"frequency_cm-1": 557, "symmetry": "B1u", "allowed_in": "infrared", "gruneisen_parameter": null, "slope_cm-1_per_GPa": null, "kinetic_energy_and_motion": "O 87%; stretches Fe–O"}, {"frequency_cm-1": 567, "symmetry": "B2u", "allowed_in": "infrared", "gruneisen_parameter": null, "slope_cm-1_per_GPa": null, "kinetic_energy_and_motion": "O 85%, Fe 15%; stretches Fe–O"}, {"frequency_cm-1": 571, "symmetry": "Ag", "allowed_in": "Raman", "gruneisen_parameter": null, "slope_cm-1_per_GPa": null, "kinetic_energy_and_motion": "O 90%; stretches Fe–O"}, {"frequency_cm-1": 666, "symmetry": "B1u", "allowed_in": "infrared", "gruneisen_parameter": null, "slope_cm-1_per_GPa": null, "kinetic_energy_and_motion": "O 97%; stretches Fe–O"}, {"frequency_cm-1": 680, "symmetry": "Ag", "allowed_in": "Raman", "gruneisen_parameter": null, "slope_cm-1_per_GPa": null, "kinetic_energy_and_motion": "O 100%; stretches Fe–O"}], "bulk_modulus_GPa": 190, "percent_change_of_axes_for_1_percent_of_volume": {"a": 0.33, "b": 0.33, "c": 0.34}}, "measured": ["The measured highest Raman-active phonon that isn't an LO mode is 670 cm⁻¹, at 150 K, by Raman scattering, on a single crystal (Gasparov et al., arXiv:0907.1424, 2009).", "A measured frequency includes anharmonicity, which a harmonic one leaves out, and a mode that the measurement doesn't see can lie higher.", "Measured on Fe3O4 (magnetite (spinel), Fd-3m): bulk modulus 183 GPa (298 K, K' fixed at 4.0).", "Measured on Fe3O4 (magnetite, Fd-3m): bulk modulus 186 GPa (K' fixed at 4, high-pressure X-ray diffraction).", "Measured on Fe3O4 (magnetite, Fd-3m): bulk modulus 181 GPa (high-pressure structure study)."], "ground_state": {"method": "r²SCAN+U", "program": "dft", "energy_above_hull_meV_per_atom": 0, "magnetic_order": "ferrimagnetic"}, "notes_on_the_results": {"notes": ["An imaginary frequency means that in r²SCAN+U the crystal would distort along that vibration. Moving the atoms along the vibration at 288i cm⁻¹ would lower the space group to C2/c.", "No shift counts as a value, since the structure is unstable as calculated.", "Its harmonic spectrum, by frozen waves, has a mode of 1025i cm⁻¹ at the zone-boundary point q = (0, 0, 1), so the crystal may distort at 0 K, and all of this is for the undistorted structure. With a Hubbard U, so large an imaginary mode, beside unusually noisy force constants, probably means that the electrons' calculated state is itself unstable, or nearly so, to an order of charges or orbitals that its cell or symmetry leaves out. It then doesn't show that the real crystal distorts. The numbers here are for that same state, and may be far off.", "The remaining notes are on the crystal's structure and ground state.", "The crystal's relaxation began in space group Fd-3m with 14 atoms in the primitive cell, and didn't keep that symmetry."]}, "run_times": {"this_property": ["r²SCAN+U relaxation in a fixed cell, 6 runs (14 atoms, 245 k-points, spin-polarised): from 13 s (1 step) to 3.2 min (5 steps) on 16 vCPUs (AMD EPYC), summing to 5.3 min.", "r²SCAN+U finite-difference Γ-point phonons with their ground state, 3 runs (14 atoms, 245 k-points, spin-polarised): 14 to 16 min each on 16 vCPUs (AMD EPYC), summing to 44 min.", "Together these used 13 vCPU-hours."]}}